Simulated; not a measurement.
{"formula": "CsTaS3", "space_group": "P6_3mc", "property": "relaxed structure and formation energy", "method": {"name": "r²SCAN+rVV10", "program": "dft", "known_error": "On compounds with a large volume per atom in our tests, it missed measured formation enthalpies by 0.06 eV per atom and volumes by 1.7% on average. Its competing phases and elements may have used any of our builds. Put on one zero, their energies agreed within 0.13 meV per atom in nine of ten, but about one magnetic run in fifty ended in another state."}, "notes": ["A learned potential took the relaxation's first steps, and DFT finished it. No distortion of lower symmetry was looked for, except any that an order of spins or orbitals brings, so the crystal may be unstable against one.", "The values with spin–orbit coupling rest on a further run, with no atom moved. All the others leave it out.", "The hull is built from a list of measured and predicted phases of these elements, in the same method. Most of those were relaxed by a learned potential and then loosely by DFT, which in a few left the potential's cell as it was.", "In our tests the cohesive energies of 22 transition metals missed by 0.4 eV per atom on average, and a compound carries its elements' errors in proportion.", "The formation energy is relative to bcc Cs, bcc Ta and orthorhombic S₈.", "The relaxed crystal is itself among the listed phases, one from the Materials Project."], "caution": "Some of these results are doubtful; see the notes after them.", "values": {"formation_energy_eV_per_atom": -1.361, "energy_above_hull_meV_per_atom": 13, "cohesive_energy_eV_per_atom": 5.03, "band_gap_eV": 0.55, "gap_is_direct": true, "least_direct_gap_eV": 0.55, "density_g_per_cm3": 4.95, "volume_Å3_per_atom": 27.49, "magnetic_order": "none", "formation_energy_with_spin_orbit_eV_per_atom": -1.36, "band_gap_with_spin_orbit_eV": 0.54, "least_direct_gap_with_spin_orbit_eV": 0.54, "dimensions_of_bonding": 3, "is_polar": true, "nearest_neighbours_Å": {"Ta–S": 2.32, "Cs–S": 3.64}, "neighbours": {"Cs": "12 S (6 at 3.64 and 6 at 3.74 Å) [CsS₁₂ anticuboctahedron]", "Ta": "6 S (3 at 2.32 and 3 at 2.65 Å) and 2 Ta at 3.00 Å [TaS₆ octahedron, uneven bonds, angles 80 to 95°]", "S": "2 Ta at 2.32 and 2.65 Å (74° apart) and 4 Cs (2 at 3.64 and 2 at 3.74 Å)"}, "lowest_mixture_of_other_formulas": [{"formula": "Cs3TaS4", "space_group": "Pnma", "share_of_atoms": 0.48, "formation_energy_eV_per_atom": -1.55, "structure_is_from": "the Materials Project"}, {"formula": "TaS3", "space_group": "P2_1/m", "share_of_atoms": 0.32, "formation_energy_eV_per_atom": -0.964, "structure_is_from": "the Materials Project"}, {"formula": "CsTa3S6", "space_group": "P-62m", "share_of_atoms": 0.2, "formation_energy_eV_per_atom": -1.39, "structure_is_from": "our own calculations"}], "energy_above_that_mixture_meV_per_atom": -30}, "structure": {"cell": {"a": 7.277, "c": 5.995}, "sites": [["Cs", "2b", "1/3", "2/3", 0], ["Ta", "2a", 0, 0, 0.2039], ["S", "6c", 0.1561, 0.8439, 0.5003]], "relaxed_in": "r²SCAN+rVV10", "before_relaxation": {"source": "a calculated one from the Materials Project", "space_group": "P6_3mc", "cell": {"a": 7.428, "c": 6.036}, "sites": [["Cs", "2b", "1/3", "2/3", 0], ["Ta", "2a", 0, 0, 0.2027], ["S", "6c", 0.1529, 0.8471, 0.501]]}}, "notes_on_the_results": {"notes": ["With a gap as narrow as this crystal's, r²SCAN+rVV10 can put the wrong valley lowest, as it does in Ge.", "Through its 6 S, Ta shares faces with 2 Ta. That count leaves out Cs.", "The crystal lies 13 meV per atom above another structure of this formula, one from Alexandria in space group Pnma. That structure has a formation energy of −1.374 eV per atom and 28.9 Å³ per atom, and is listed with 20 atoms in its primitive cell. On its own mesh of k-points, that structure's gap is 1.4 eV in r²SCAN+rVV10.", "No moments survive from a start with parallel spins.", "The band gap is direct, at Γ.", "At its size, the gap in r²SCAN+rVV10 is typically 20 to 40% too narrow, by our tests, and can be under half the real one."]}, "run_times": {"relaxation_and_ground_state": ["The learned potential PET-MAD, first guess at the structure, which DFT may not use (10 atoms): 9 s on 4 vCPUs (AMD EPYC).", "r²SCAN+rVV10 single point, 4 runs (10 atoms): from 7 s (80 k-points) to 39 s (36 k-points, spin-polarised) on 4 vCPUs, summing to 99 s.", "r²SCAN+rVV10 relaxation (10 atoms, 80 k-points, 6 steps): 8 s on 4 vCPUs (AMD EPYC 9R05).", "r²SCAN+rVV10 single point with band energies, 2 runs (10 atoms, 150 k-points): 8 s (bands at 3 k-points) and 31 s (bands at 68 k-points) on 4 vCPUs.", "r²SCAN+rVV10+SOC single point with band energies (10 atoms, 80 k-points, bands at 8 k-points): 25 s on 4 vCPUs (Intel Xeon 6975P-C).", "Together these used 12 vCPU-minutes."]}}